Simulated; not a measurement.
{"material": "amorphous As₃₃Sb₂₆Se₄₁", "family": "selector and phase-change alloys", "design": {"base": "Se", "second": "Sb", "second_percent": 26, "third": "As", "third_percent": 33, "fourth": null, "fourth_percent": 0}, "nominal_atomic_percent": {"As": 33.0, "Sb": 26.0, "Se": 41.0}, "method": "One cell of this glass, which learned potentials quenched from the melt and DFT then relaxed. One cell's values scatter about the glass's. The melts were cooled under a load, which was chosen to bring six trial glasses near their measured densities. So fast a quench leaves more disorder than a real glass has, and the composition may really crystallise or unmix. VASP then calculated the cells in r²SCAN+rVV10 at one k-point, without spin. A cell counts as relaxed if no force is over 0.15 eV/Å. A learned potential proposes how the ions follow a strain or a field, and directions in which it slides are pinned. That can leave one cell's modulus a fifth too high. The moduli are Voigt's averages, an upper bound. Neighbours are counted within 0.4 Å of the sum of their covalent radii but not across four-membered rings, and their means are over the atoms. The mean bond length averages each kind of bond's median. The formation energy is from the elements' crystals and molecules, whose runs had their own cutoff and k-meshes, with no correction. The electrons' responses are plain r²SCAN's. The spectrum is of independent electrons on a finer mesh, with the empty bands raised by HSE06's shift. Tauc's line is fitted where α is 100,000 to 400,000 per cm. The index is at 1550 nm, from that spectrum alone. The index leaves out the defects' absorption, below the Tauc gap or under 0.25 eV in r²SCAN. A nearly gapless cell's index can be a fifth from the others'.", "check_against_measurements": {"summary": "Against measurements on chalcogenide films and glasses, this method's mean error, and its root-mean-square error in a change, were: density 3% low and 4% (32 cases, and 1 with no value); Young's modulus 14% low and 20% (32 cases); index 7% high and 11% (18 cases); dielectric constant κ 4% high and 24% (8 cases, and 2 with no value); Tauc gap 22% low and 29% (27 cases). Over amorphous materials of all sorts, they were 1% high and 2% for 50 bond lengths, and 1% high and 13% for 53 coordination numbers. Between like materials the Tauc gap did no better than predicting no change. There were too few cases to judge dielectric constant κ. No formation energy or thermal conductivity was compared.", "properties": {"density": {"bar": "met", "least_change_taken_as_resolved": "10%"}, "Young's modulus": {"bar": "missed, with an error in a change of 20%, against a bar of 13% and 44% for predicting no change", "least_change_taken_as_resolved": "22%"}, "refractive index": {"bar": "missed, with an error in a change of 11%, against a bar of 3.5% and 22% for predicting no change", "least_change_taken_as_resolved": "13%"}, "mean bond length": {"bar": "missed, with an error in a change of 2.7% among films, against a bar of 2% and 22% for predicting no change", "least_change_taken_as_resolved": "4%"}, "mean coordination number": {"bar": "missed, with an error in a change of 13% (15% among films), against a bar of 10% and 69% for predicting no change", "least_change_taken_as_resolved": "17%"}}, "failed": {"Tauc gap, between like materials": "an error in a change of 29%, against a bar of 9% and 24% for predicting no change"}}, "atoms_in_the_cell": {"As": 32, "Sb": 26, "Se": 40}, "density_g_per_cm3": 4.932, "youngs_modulus_gpa": 16.874, "mean_coordination": 2.612, "mean_bond_length_angstrom": 2.573, "formation_energy_ev_per_atom": -0.052, "bulk_modulus_gpa": 13.83, "shear_modulus_gpa": 6.507, "failures": [], "structure_from_the_learned_potential": {"cubic_cell_side_angstrom": 14.243, "positions_angstrom": {"As": [[10.148, 3.428, 5.379], [9.715, 2.248, 13.671], [9.181, 4.089, 8.166], [8.347, 4.822, 10.389], [9.428, 9.725, 8.812], [0.964, 14.059, 0.471], [10.06, 3.153, 11.402], [1.269, 1.968, 1.61], [4.488, 2.546, 0.155], [8.683, 0.347, 12.503], [3.582, 7.288, 7.539], [10.458, 1.024, 10.084], [3.617, 1.339, 2.198], [2.496, 11.7, 7.781], [11.977, 4.9, 6.369], [7.692, 3.525, 0.029], [11.588, 1.66, 7.918], [1.438, 8.335, 8.272], [8.403, 5.816, 13.571], [10.083, 7.951, 1.701], [11.642, 5.031, 11.663], [10.845, 1.092, 4.808], [7.907, 6.812, 1.557], [2.142, 3.078, 13.797], [6.468, 3.57, 11.37], [6.758, 1.127, 11.064], [10.418, 4.312, 3.127], [0.931, 2.034, 7.151], [13.711, 0.332, 8.235], [7.161, 4.768, 6.931], [10.317, 6.256, 7.596], [1.992, 1.336, 12.071]], "Sb": [[9.218, 12.064, 10.1], [8.058, 12.612, 6.468], [4.264, 8.723, 13.913], [4.557, 12.032, 1.965], [7.838, 4.335, 2.624], [13.561, 1.491, 11.781], [0.32, 9.044, 11.385], [1.403, 0.276, 5.193], [11.628, 6.665, 3.532], [7.077, 0.708, 3.461], [1.031, 6.465, 13.994], [4.245, 11.84, 11.365], [4.597, 4.714, 9.704], [4.952, 10.554, 7.903], [12.374, 3.124, 1.68], [13.676, 10.854, 0.729], [2.048, 5.54, 6.253], [10.06, 9.575, 12.713], [8.576, 6.585, 5.532], [11.316, 11.066, 3.504], [4.616, 8.416, 5.284], [0.551, 9.423, 5.963], [12.106, 10.125, 8.713], [3.234, 5.115, 2.93], [3.03, 1.342, 8.616], [7.971, 12.815, 0.141]], "Se": [[9.345, 9.414, 3.487], [11.415, 11.473, 11.549], [12.656, 7.943, 10.019], [5.204, 6.083, 4.299], [5.733, 9.765, 1.569], [13.6, 5.365, 2.341], [6.558, 6.257, 8.74], [4.865, 4.804, 0.883], [6.595, 12.376, 3.559], [2.846, 10.847, 13.331], [2.05, 12.452, 10.015], [12.936, 0.204, 13.93], [13.658, 13.176, 6.25], [12.933, 1.595, 3.766], [0.556, 12.665, 2.333], [8.221, 1.158, 9.147], [7.751, 10.87, 12.626], [13.574, 3.995, 12.633], [0.429, 6.156, 8.182], [6.444, 12.606, 8.554], [4.497, 3.239, 7.575], [3.504, 13.357, 6.357], [10.773, 5.561, 13.885], [7.547, 0.905, 5.998], [3.971, 2.803, 4.023], [2.448, 8.052, 1.365], [5.478, 13.474, 14.232], [4.686, 9.532, 10.236], [2.085, 7.133, 11.67], [13.291, 9.452, 2.899], [12.244, 9.023, 6.279], [2.04, 3.045, 10.392], [13.293, 8.126, 13.542], [1.101, 7.313, 4.571], [7.079, 8.673, 6.186], [10.359, 12.836, 7.711], [12.542, 3.791, 8.491], [9.095, 8.262, 10.653], [11.196, 11.688, 0.954], [9.597, 0.701, 2.705]]}}, "structure_relaxed_by_dft": {"cubic_cell_side_angstrom": 14.32, "positions_angstrom": {"As": [[10.073, 3.391, 5.408], [9.785, 2.48, 13.75], [9.328, 4.064, 8.24], [8.702, 4.736, 10.568], [9.637, 9.768, 8.809], [0.825, 14.203, 0.38], [10.49, 3.291, 11.519], [1.227, 2.052, 1.514], [4.467, 2.74, 0.082], [9.054, 0.448, 12.548], [3.58, 7.269, 7.801], [10.768, 0.603, 9.798], [3.58, 1.472, 2.117], [2.461, 11.683, 7.915], [12.013, 4.751, 6.303], [7.686, 3.645, 0.064], [11.736, 1.325, 7.666], [1.397, 8.359, 8.372], [8.412, 5.953, 13.708], [10.108, 8.127, 1.821], [11.729, 5.366, 12.064], [10.813, 1.089, 4.711], [7.899, 6.994, 1.609], [2.098, 3.199, 13.805], [6.867, 3.439, 11.474], [7.147, 1.01, 11.08], [10.391, 4.412, 3.206], [0.97, 1.872, 6.948], [13.882, 0.134, 8.06], [7.223, 4.624, 7.06], [10.448, 6.208, 7.601], [1.806, 1.458, 12.064]], "Sb": [[9.56, 12.288, 9.831], [7.629, 12.471, 6.37], [4.246, 8.859, 14.05], [4.63, 12.288, 1.745], [7.826, 4.54, 2.705], [13.443, 1.664, 11.908], [0.385, 9.059, 11.511], [1.613, 0.01, 5.114], [11.694, 6.744, 3.569], [7.043, 0.857, 3.414], [1.097, 6.474, 14.136], [4.119, 11.919, 11.455], [4.828, 4.456, 9.931], [4.912, 10.546, 8.134], [12.273, 3.199, 1.701], [13.403, 11.056, 0.747], [2.087, 5.486, 6.515], [10.062, 9.839, 12.749], [8.516, 6.52, 5.655], [11.451, 11.007, 3.886], [4.613, 8.377, 5.535], [0.672, 9.362, 5.975], [12.306, 10.186, 8.696], [3.237, 5.302, 2.923], [2.896, 1.306, 8.716], [8.061, 13.01, 0.005]], "Se": [[9.413, 9.392, 3.8], [11.568, 11.569, 11.576], [12.755, 8.056, 10.113], [5.183, 6.076, 4.453], [5.799, 9.991, 1.498], [13.603, 5.425, 2.312], [6.397, 6.154, 8.737], [4.835, 4.981, 0.821], [6.797, 12.604, 3.209], [2.822, 11.008, 13.554], [1.88, 12.419, 10.12], [12.843, 0.299, 14.057], [13.912, 13.018, 6.085], [12.936, 1.678, 3.781], [0.505, 12.757, 2.239], [8.496, 1.112, 9.056], [7.814, 11.189, 12.461], [13.644, 4.178, 12.877], [0.347, 6.188, 8.305], [6.523, 12.521, 8.78], [4.622, 3.02, 7.778], [3.621, 13.311, 6.526], [10.755, 5.773, 14.248], [7.486, 0.775, 5.965], [3.925, 2.902, 3.955], [2.496, 8.138, 1.483], [5.582, 13.77, 14.098], [4.531, 9.557, 10.464], [2.136, 7.124, 11.814], [13.372, 9.519, 2.88], [12.419, 9.01, 6.282], [1.665, 3.058, 10.261], [13.444, 8.091, 13.643], [1.164, 7.167, 4.688], [7.095, 8.63, 6.413], [10.101, 12.511, 7.099], [12.579, 3.525, 8.339], [9.303, 8.371, 10.721], [11.052, 11.895, 1.37], [9.533, 0.983, 2.57]]}}, "run_times": ["melt and quench on a learned NEP in LAMMPS, and an anneal on PET-MAD-S 1.6, 6 runs (98 to 102 atoms): 1,310 to 1,411 s each on 4 vCPUs (AMD EPYC).", "r²SCAN+rVV10 relaxation in VASP, 6 runs (98 to 102 atoms): 488 to 1,453 s each on 16 vCPUs (AMD EPYC, Intel Xeon).", "r²SCAN response to a field in VASP, 3 runs (98 to 102 atoms): 1,302 to 6,201 s each on 16 vCPUs (AMD EPYC, Intel Xeon).", "r²SCAN+rVV10 force constants in VASP, 3 runs (98 to 102 atoms): 456 to 1,061 s each on 16 vCPUs (AMD EPYC, Intel Xeon).", "r²SCAN+rVV10 elastic constants in VASP, 6 runs (98 to 102 atoms): 638 to 1,163 s each on 16 vCPUs (AMD EPYC, Intel Xeon).", "HSE06 levels in VASP, 4 runs (98 to 102 atoms): 212 to 258 s each on 16 vCPUs (AMD EPYC).", "r²SCAN optical spectrum in VASP, 4 runs (98 to 102 atoms): 411 to 770 s each on 16 vCPUs (AMD EPYC, Intel Xeon).", "r²SCAN response to a field in VASP, with no result: 4,260 s on 16 vCPUs (AMD EPYC)."]}